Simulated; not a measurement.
{"formula": "Cu2ZnSiS4", "space_group": "Pc", "property": "point defect", "of": {"defect": "Co on Zn's site"}, "method": {"name": "HSE06 supercell at one k-point, with the atoms held where r²SCAN left them after a search in PBEsol, and corrected for its size", "program": "VASP 6.6.1, with our DFT code for the band gap and the permittivities, and pydefect 0.10.1 for the correction", "known_error": "Twelve levels of V to Ni in five semiconductors, none an oxide or halide, lay 0.2 eV too near the valence band on average and up to 0.75."}, "notes": ["Charges from +3 to −3 were calculated, in a supercell of 64 atoms whose images lie 11.5 Å apart. There, at one mean-value k-point, away from Γ, VASP relaxed 36 defect structures with PBEsol, and then, with r²SCAN, the best at each charge that the defect held. A relaxation stops, often at its first step in the second functional, once it is predicted to gain under 4 meV more in the first or 8 meV in the second, and that gain is counted. One that runs out of steps may have up to 50 meV left. The size correction (after Kumagai and Oba) uses a static permittivity of 8.5 to 9.0 by axis.", "Where Co has a partly filled d or f shell, its levels are less sure, since its structures and spins are r²SCAN's, and a hybrid too can misplace such a shell.", "Only the nearest neighbours are listed, so longer bonds may be left out.", "The remaining notes are on the crystal's structure and ground state.", "r²SCAN puts Cu's and Ag's filled d levels too high, so such a compound's gap is typically 0.6 to 1.1 eV too narrow, and can close."], "caution": "Some of these results are doubtful; see the notes after them.", "structure": {"cell": {"a": 6.112, "b": 6.368, "c": 9.575, "beta": 129.64}, "sites": [["Cu", "2a", 0, 0.1542, 0], ["Cu", "2a", 0.2458, 0.329, 0.7508], ["Zn", "2a", 0.747, 0.3254, 0.2467], ["Si", "2a", 0.5033, 0.1732, 0.499], ["S", "2a", 0.1566, 0.175, 0.5034], ["S", "2a", 0.3762, 0.3297, 0.2586], ["S", "2a", 0.6209, 0.1424, 0.9947], ["S", "2a", 0.8625, 0.3263, 0.7397]], "relaxed_in": "r²SCAN", "starting_structure": "a calculated one from the Materials Project"}, "values": {"host_band_gap_eV": 3.05, "stable_charges": [0, -1], "transition_levels": [{"charges": "0/-1", "above_valence_band_eV": 2.04, "below_conduction_band_eV": 1.01}]}, "ground_state": {"method": "r²SCAN", "program": "our DFT code", "energy_above_hull_meV_per_atom": 0, "magnetic_order": "none"}, "notes_on_the_results": {"notes": ["VASP then ran HSE06 on four of the defect's structures and on the perfect cell, with the atoms held. Those are the states that were stable in r²SCAN or might become so, and the hybrid hasn't tested any other charge. The valence-band top is the perfect cell's highest level, moved by r²SCAN's step from its k-point to the true top, and the gap of 3.1 eV is HSE06's by our DFT code.", "As the Fermi level rises through the gap, the defect's charge goes from 0 to −1. (0/−1) lies 2.04 eV above the valence-band top and 1.01 eV below the conduction-band bottom. No positive state was found to be stable in the gap.", "Counting from the valence-band top, the study from r²SCAN's energies, in the same gap, has (0/−1) at 1.95 eV.", "At a charge of 0, with three unpaired electrons and 91% of the atoms' spin on one Co, it has 4 S at 2.28 to 2.33 Å, where Zn had 4 S at 2.33 Å. At a charge of −1, with two unpaired electrons and 96% of the atoms' spin on one Co, it has 4 S at 2.26 to 2.32 Å, where Zn had 4 S at 2.33 Å.", "HSE06 often makes so wide a gap too narrow, by a few tenths of an eV or, in the widest, by over 2 eV, so levels may lie further from one edge or both than is given, and one just inside the true gap may be missed."]}, "run_times": {"this_property": ["Our DFT code, r²SCAN single point (16 atoms, 36 k-points): 18 s on 4 vCPUs (Intel Xeon Platinum 8488C).", "Our DFT code, HSE06 single point with band energies (16 atoms, 36 k-points, bands at 3 k-points): 1.7 min on 16 vCPUs (AMD EPYC).", "Our DFT code, r²SCAN single point with band energies (16 atoms, 64 k-points, bands at 4 k-points): 24 s on 4 vCPUs (AMD EPYC).", "Our DFT code, r²SCAN DFPT Γ-point phonons, permittivity and Born charges with their ground state (16 atoms, 54 k-points, further k-points of its own for the field's response): 7.7 min on 4 vCPUs (Intel Xeon Platinum 8259CL).", "pydefect, finite-size charge corrections, 43 runs: 1 to 3 s each on 4 vCPUs, summing to 88 s.", "Its runs, timed or not, include those on the perfect crystal, and the semilocal search for the defect's structures."]}}